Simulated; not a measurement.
{"formula": "HgSe", "space_group": "Fm-3m", "property": "surface energy and work function", "of": {"face": "(2 1 0)", "termination": "HgSe, with HgSe at 1.28 Å beneath it as cut"}, "method": {"name": "r²SCAN on a slab", "program": "dft", "known_error": "In our r²SCAN tests, work functions were 0.2 eV too low on average and up to 0.7 (37 faces of 16 crystals), and five elements' mean surface energies within 21% of measurement; compounds' are untested."}, "notes": ["The surface stress is rough: in our test on one face of a metal, it went from 0.8 to 1.9 N/m with the mesh and the thickness.", "The cut breaks 16.3 Hg–Se (2.87 Å) bonds per nm², for the two new faces together.", "The slab is bare and stoichiometric. A learned potential (PET-OMat) chose its cut and starting positions, from which r²SCAN relaxed it, with its middle held. A reconstruction may have been missed, and no other thickness was tried.", "The values leave out spin–orbit coupling.", "The remaining notes are on the crystal's structure and ground state.", "A real form can lie above another if it is made at high pressure or temperature. DFT can also misrank two forms, as r²SCAN puts rutile above anatase, and hcp Co above bcc."], "caution": "Some of these results are doubtful; see the notes after them.", "values": {"surface_energy_J_per_m2": 0.31, "work_function_eV": 5.07, "tensile_surface_stress_averaged_over_directions_N_per_m": -0.1, "outer_atoms_move_out_from_slab_middle_A": {"Hg": -0.19, "Se": 0.08}}, "structure": {"cell": {"a": 5.738}, "sites": [["Hg", "4a", 0, 0, 0], ["Se", "4b", 0.5, 0.5, 0.5]], "relaxed_in": "r²SCAN", "starting_structure": "a calculated one from the Materials Project", "slab": {"atoms": 24, "thickness_A": 15.4, "surface_cell": {"a": 5.74, "b": 7.03, "gamma": 114.1}}}, "ground_state": {"method": "r²SCAN", "program": "dft", "energy_above_hull_meV_per_atom": 144, "magnetic_order": "none"}, "notes_on_the_results": {"notes": ["The atoms of so soft a crystal can stay where the learned potential left them, with forces under the limit, so the outer atoms' moves are unsure.", "Another cut of this face gives 0.33 J/m².", "The remaining notes are on the crystal's structure and ground state.", "The crystal lies 144 meV per atom above another structure of this formula, one from the Materials Project in space group P3_221.", "Another structure of this formula, a measured one (COD 9000047) in space group F-43m, lies 139 meV per atom below the crystal."]}, "run_times": {"this_property": ["The learned potential PET-OMat, first guess at the structure, which DFT may not use (2 atoms): 10 s on 4 vCPUs (Intel Xeon).", "The learned potential PET-OMat, screening and relaxations of candidate slabs, 4 runs (at most 112 atoms): from 33 s to 79 s (both of those: 1 face) on 16 vCPUs, summing to 3.9 min.", "r²SCAN relaxation in a fixed cell, 5 runs (cell with vacuum): from 12 s (10 atoms, 81 k-points, 5 steps) to 90 s (48 atoms, 21 k-points, 6 steps) on 16 vCPUs (AMD EPYC), summing to 4.0 min.", "r²SCAN single point, 4 runs: from 32 s (2 atoms, 4,508 k-points) to 76 s (4 atoms, 2,240 k-points) on 4 vCPUs (AMD EPYC), summing to 3.1 min.", "r²SCAN single point, 6 runs: from 19 s (16 atoms, 140 k-points, cell with vacuum) to 84 s (48 atoms, 50 k-points, cell with vacuum) on 16 vCPUs (AMD EPYC), summing to 4.6 min.", "Together these used 3.6 vCPU-hours.", "These runs were for 5 cuts of its faces together."]}}